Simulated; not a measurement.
{"title": "InBr₃ leaving (*As)(*Br)InBr₂, on bare InAs(110) (after 3 Br₂)", "sort": "desorption of a product", "process": "chemical etching, by neutral molecules or atoms in a vacuum, with no ions, light or solvent", "equation": "(*As)(*Br)InBr₂ → the surface without it + InBr₃(g)", "notation": "A star marks an atom that is bound to the rest of the solid, a dot a dangling bond, and (g) one molecule or atom in the gas.", "surface": "bare InAs(110). The surface had already been through *In + *As + Br₂(g) → *In–Br + *As–Br. Then came *InBr + *As + Br₂(g) → *InBr–Br + *As–Br. Then came *InBr₂ + *As + Br₂(g) → *InBr₂–Br + *As–Br. Each earlier step gave the lowest such product that a search found, whatever its barrier. A freer search of one of those steps ended with another bond broken, and the search for this step didn't start from that form, whatever its energy.", "series": [{"series": "A surface atom desorbs with its end groups (the earlier steps: 3 × Br₂ on one cation; what leaves with it: Br₃)", "what_changes": "the surface and its site", "here": "bare InAs(110); In"}, {"series": "A surface atom desorbs with its end groups (the surface: bare InAs(110); the earlier steps: 3 × X₂ on one In; what leaves with it: X₃; the atom: In)", "what_changes": "the halogen X", "here": "Br"}], "method": {"slab": "The slab was cut from the bulk crystal, with 5 atomic layers and a bare, relaxed back. The lowest 2 are held. For this record DFT relaxed all but the 24 held atoms of the slab's 66 (In₃₀As₃₀Br₆), in a periodic cell of 12.90 by 12.16 Å at 90° (1.57 nm²) that is 25 Å high.", "dft": "Plane-wave PAW DFT, with a cutoff of 510 eV (around which the plane waves fade out), a 2×2 mesh of k-points shifted from Γ by 0.5 and 0.5 of a step, Gaussian smearing of 0.01 eV and a dipole correction. Each gas is one molecule in a box, at the same cutoff. Structures were converged on r²SCAN+rVV10's own forces, to 0.03 eV/Å unless a doubt says otherwise, by our optimiser, in which a learned potential only chooses the next point. Each energy is then a single point with a search for lower electronic states, magnetic ones included. The values in HSE06-D3(BJ), rev-vdW-DF2, RPBE and ωB97M-V are such single points on r²SCAN+rVV10's structures, and not those methods' own minima or saddles. RPBE has no dispersion term, so can put a state that dispersion binds, as it does a large adsorbed molecule, far too high.", "search": "Paths were searched with the potential PET-MAD (PET-MAD-S 1.6, learned from r²SCAN without spin), with D3(BJ) added. From 1 choice of reacting atoms it relaxed 99 poses with the bonds half made, tried to climb from 6 of them to saddles, and drove the bonds from 10 other starts, and found 9 paths, repeats included. 2 of the lowest paths were then tried in DFT. The record gives the lowest, preferring those without side reactions. A lower path, or another reaction altogether, may exist. Beside those counts, a second search from 23 new starts, with another learned potential, offered DFT no further path. The lowest product was also sought by a second search, from new starts.", "zero_point_terms": "They are harmonic, from the vibrations of 10 atoms at and around the reacting bonds, with all the others held.", "warnings": "The optimiser's points go through the program's interface for dynamics, which can warn of a trajectory's energy whenever the search jumps to an unrelated structure. A real change of electronic state at a given structure shows against its single point, and is then listed as a doubt."}, "known_errors": ["This sort of step hasn't been checked against measurements. Where 17 saddles from the same search were set against experiments, mostly for small molecules on silicon and metals, r²SCAN+rVV10's energy from the gas was off by 0.38 eV on average (70% of their mean size), and too low in 16.", "In a random 44 steps with a whole barrier, a harder search from another seed moved that by a mean 0.04 eV (3%), and lowered no highest saddle by over 0.05 eV, but in two it found only a barrier 0.3 or 0.5 eV (5 or 48%) higher. Of eight with a partial or stray path, it lowered one by 1.05 eV (75% of those barriers' mean). Of 11 with no barrier, it gave a saddle in one. ", "Energies are electronic ones, extrapolated to no smearing, with no zero-point, thermal or entropy terms and no spin–orbit coupling. They hold for this slab and coverage, and the slab's size wasn't varied for this case.", "A surface that earlier steps prepared may not be in its lowest form. "], "doubts": ["Some of these results are doubtful; see the notes after them."], "reacting_bonds": {"mechanism_searched": "The reacting In atom and its Br₃ are drawn away from every atom that holds them. They may rest on others before they desorb.", "site_and_mechanism": "directly", "bonds_to_break": ["In49–As59", "Br65–In53"]}, "outcome": "No saddle was found. The atoms were dragged into the product's bonding, and fell out of it when they were let go. So as far as it was followed, the step needs only the rise to the products apart. The rest of the way to the gas wasn't calculated.", "values": [{"quantity": "rise with no saddle", "definition": "The energy of the products apart less that of the surface before the step. r²SCAN+rVV10 found no saddle on the way. The other methods didn't test for one.", "eV": {"r²SCAN+rVV10": 1.43, "HSE06-D3(BJ)": 1.67, "rev-vdW-DF2": 1.2, "RPBE": 0.32, "ωB97M-V": 1.42}, "agreement": "The slab's 4 methods with dispersion span 0.47 eV, or 33% of r²SCAN+rVV10's value.", "zero_point_term_to_add_eV": {"r²SCAN+rVV10": -0.02}}, {"quantity": "reaction energy", "definition": "The energy of the products apart less that of the surface before the step. It's negative where the step releases energy. The surface after is the lowest of 2 relaxed forms.", "eV": {"r²SCAN+rVV10": 1.43, "HSE06-D3(BJ)": 1.67, "rev-vdW-DF2": 1.2, "RPBE": 0.32, "ωB97M-V": 1.42}, "agreement": "The slab's 4 methods with dispersion agree on the sign, and span 0.47 eV, or 33% of r²SCAN+rVV10's value. RPBE, without dispersion, has the same sign as r²SCAN+rVV10.", "zero_point_term_to_add_eV": {"r²SCAN+rVV10": -0.02}}], "notes": ["A separate search over sites and conformers found no product of this equation alone that lies more than 0.05 eV below this path's."], "states": {"about": "All of these are r²SCAN+rVV10's, unless a key names another method. An atom's number is its place in the cell, and a bonded neighbour is any atom within about 1.3 times the sum of the covalent radii, which at a saddle can be a mere contact. Energies count from the surface before the step, with any arriving gas far away. A slab's gap and edges are those of the whole thin slab at its k-points, surface states and underside included, so they aren't the material's own. Those points omit Γ, so they can overstate even the slab's gap, and serve only to compare states. Where a molecule has no bound empty level, its LUMO is a state of its box. The dipole is the whole cell's, and is positive where its positive end is on top.", "in_order": [{"state": "the surface before the step", "is": "a minimum", "energy_eV": 0.0, "lengths_Å": {"In49–As59": 2.72, "Br65–In53": 2.73}, "bonded_neighbours_Å": {"In49": "Br63 2.47, Br61 2.48, Br65 2.67, As59 2.72", "In53": "As57 2.59, As47 2.63, As59 2.72, Br65 2.73", "As59": "Br64 2.45, In53 2.72, In49 2.72, In38 2.76", "Br65": "In49 2.67, In53 2.73"}, "bader_charges_e": {"In49": 1.32, "In53": 0.86, "As59": -0.26, "Br65": -0.54}, "gap_eV": {"r²SCAN+rVV10": 1.52, "HSE06-D3(BJ)": 1.93}, "band_edges_from_the_vacuum_eV": {"r²SCAN+rVV10": {"highest_filled": -6.26, "lowest_empty": -4.74}, "HSE06-D3(BJ)": {"highest_filled": -6.46, "lowest_empty": -4.53}}, "dipole_e_Å": -0.79}, {"state": "the path's start", "is": "a minimum", "energy_eV": 0.0, "lengths_Å": {"In49–As59": 2.72, "Br65–In53": 2.72}}, {"state": "the path's end", "is": "no minimum, but the point to which the atoms were dragged", "energy_eV": 1.05, "lengths_Å": {"In49–As59": 4.45, "Br65–In53": 3.77}}, {"state": "the surface after the step", "is": "a minimum", "bonded_neighbours_Å": {"In53": "As57 2.58, As47 2.63, As59 2.65", "As59": "Br64 2.48, In53 2.65, In38 2.68"}, "bader_charges_e": {"In53": 0.72, "As59": -0.1}, "gap_eV": {"r²SCAN+rVV10": 1.54, "HSE06-D3(BJ)": 1.93}, "band_edges_from_the_vacuum_eV": {"r²SCAN+rVV10": {"highest_filled": -5.65, "lowest_empty": -4.11}, "HSE06-D3(BJ)": {"highest_filled": -5.83, "lowest_empty": -3.89}}, "dipole_e_Å": -0.24}, {"state": "the leaving gas", "is": "a molecule of InBr₃", "bonded_neighbours_Å": {"In49": "Br61 2.44, Br65 2.44, Br63 2.44", "Br65": "In49 2.44"}, "bader_charges_e": {"In49": 1.41, "Br65": -0.47}, "homo_lumo_gap_eV": {"r²SCAN+rVV10": 4.13, "HSE06-D3(BJ)": 4.93}}]}, "structures": {"about": "Positions in Å of the reacting groups and the atoms that hold them, with the vacuum along +z. The minima and saddles are r²SCAN+rVV10's. The slab is periodic in its plane, so two bonded atoms may be printed a cell apart.", "the path's start": "In38 2.21 3.17 12.61; As47 -0.04 -1.53 12.80; In49 2.43 0.67 17.41; In53 -0.20 0.30 14.68; As57 -2.21 1.84 15.20; As59 1.91 1.97 15.07; Br61 4.53 -0.59 17.78; Br63 1.70 2.00 19.36; Br64 0.76 3.81 16.21; Br65 0.51 -1.12 16.90", "the surface after the step": "In38 15.04 3.04 12.72; As47 12.88 -1.53 12.82; In53 12.84 0.53 14.44; As57 10.75 1.87 15.15; As59 15.00 1.90 15.14; Br64 13.81 3.79 16.21"}, "notes_on_the_results": {"doubts": ["Another proposed path, which might be lower, came to nothing in DFT. It reacted in another way first."]}, "run_times": ["search for the lowest product with the learned potential PET-MAD and D3(BJ), 5 runs (62 to 66 atoms): 59 to 164 s each on 16 vCPUs (AMD EPYC, Intel Xeon).", "r²SCAN+rVV10 relaxation, with the learned potential PET-MAD choosing the steps, 14 runs (60 to 66 atoms): 47 to 237 s each on 16 vCPUs (AMD EPYC, AMD EPYC 9755, Intel Xeon, Intel Xeon 6975P-C, Intel Xeon Platinum 8124M).", "r²SCAN+rVV10 single point, with a search for lower electronic states, 17 runs (60 to 66 atoms): 111 to 352 s each on 16 vCPUs (AMD EPYC, AMD EPYC 9755, Intel Xeon, Intel Xeon 6975P-C, Intel Xeon Platinum 8124M).", "r²SCAN+rVV10 relaxation of a molecule in the DFT code, with the learned potential PET-MAD choosing the steps, 3 runs (2 to 4 atoms): 9 to 25 s each on 8 vCPUs (AMD EPYC, AMD EPYC 9755).", "r²SCAN+rVV10 single point of a molecule in the DFT code, with a search for lower electronic states, 3 runs (2 to 4 atoms): 12 to 34 s each on 8 vCPUs (AMD EPYC, Intel Xeon).", "relaxations with the learned potential PET-MAD and D3(BJ) (66 atoms): 70 s on 8 vCPUs (AMD EPYC).", "search for the step's paths with the learned potential PET-MAD and D3(BJ) (66 atoms): 812 s on 16 vCPUs (Intel Xeon).", "starts for a second search with the learned potential PET-MAD and D3(BJ) (66 atoms): 85 s on 8 vCPUs (AMD EPYC).", "searches for saddles and their ends with a learned potential, and not DFT (66 atoms): 25 s on one shared H100.", "r²SCAN+rVV10 search for saddles and their ends in the DFT code, with the learned potential PET-MAD choosing the steps (66 atoms): 4,072 s on 16 vCPUs (Intel Xeon 6975P-C).", "first guesses at the step's saddles with the learned potential PET-MAD and D3(BJ) (66 atoms): 86 s on 16 vCPUs (Intel Xeon).", "relaxations with a learned potential, and not DFT (62 atoms): 1 s on one shared H100.", "checks of the proposed structures with the learned potential PET-MAD and D3(BJ) (66 atoms): 30 s on 8 vCPUs (AMD EPYC).", "rev-vdW-DF2 single point of a molecule in the DFT code, with a search for lower electronic states (4 atoms): 16 s on 8 vCPUs (AMD EPYC).", "RPBE single point of a molecule in the DFT code, with a search for lower electronic states (4 atoms): 8 s on 8 vCPUs (AMD EPYC 9755).", "HSE06-D3(BJ) single point of a molecule in the DFT code, with a search for lower electronic states (4 atoms): 17 s on 8 vCPUs (AMD EPYC 9755).", "ωB97M-V single point of a molecule in the DFT code, with a search for lower electronic states (4 atoms): 40 s on 8 vCPUs (AMD EPYC).", "rev-vdW-DF2 single point, with a search for lower electronic states, 2 runs (62 to 66 atoms): 104 to 108 s each on 16 vCPUs (Intel Xeon 6975P-C).", "RPBE single point, with a search for lower electronic states, 2 runs (62 to 66 atoms): 85 to 143 s each on 16 vCPUs (AMD EPYC 9755, Intel Xeon 6975P-C).", "HSE06-D3(BJ) single point, with a search for lower electronic states, 2 runs (62 to 66 atoms): 21 to 27 s each on one H100.", "ωB97M-V single point, with a search for lower electronic states, 2 runs (62 to 66 atoms): 65 to 67 s each on one H100.", "r²SCAN+rVV10 force constants by finite differences in the DFT code, 2 runs (62 to 66 atoms): 1,137 to 1,288 s each on 16 vCPUs (AMD EPYC 9755, Intel Xeon 6975P-C).", "r²SCAN+rVV10 force constants by finite differences in the DFT code (4 atoms): 55 s on 8 vCPUs (AMD EPYC)."]}